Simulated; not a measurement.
{"formula": "C16H24N2NiO14S2", "space_group": "P-1", "property": "Bader charges", "method": {"name": "r²SCAN+rVV10, with Bader's analysis of the density", "program": "our DFT code", "known_error": "In our tests on over 100 crystals, our DFT code's and VASP's mean charges of an element differed by 0.01 e in the median, and by about 0.3 e at most, in perchlorates, where our DFT code's match a calculation with all the electrons."}, "notes": ["Sites are numbered by element in the order of the structure's list, and are given only where an element's atoms differ by 0.05 e or more.", "A Bader charge is not an oxidation state: in a salt it's usually smaller, and in an alloy it also counts how the atoms share the space.", "Our own script averages the atoms' charges, and gives any maximum of the density on a bond between two like atoms of a non-metal or metalloid to those atoms.", "The remaining notes are on the crystal's structure and ground state.", "Without a U, the gap in r²SCAN+rVV10 of a compound with moments on an open d shell can be several times too narrow.", "r²SCAN+rVV10 can choose the wrong magnetic order, or give one to a crystal that really has none."], "caution": "The crystal's structure or ground state is in some doubt; see the notes after the results.", "structure": {"cell": {"a": 7.232, "b": 7.339, "c": 11.374, "alpha": 98.51, "beta": 98.05, "gamma": 110.3}, "sites": [["N", "2i", 0.1691, 0.7271, 0.3406], ["H", "2i", 0.03, 0.3344, 0.2988], ["H", "2i", 0.0533, 0.2568, 0.8659], ["H", "2i", 0.0951, 0.1331, 0.4437], ["H", "2i", 0.1876, 0.7649, 0.9397], ["H", "2i", 0.1968, 0.3811, 0.9857], ["H", "2i", 0.2623, 0.9471, 0.8794], ["H", "2i", 0.2011, 0.0573, 0.2231], ["H", "2i", 0.337, 0.0273, 0.1354], ["H", "2i", 0.3943, 0.8685, 0.5644], ["H", "2i", 0.3702, 0.5018, 0.2172], ["H", "2i", 0.4315, 0.4799, 0.8612], ["H", "2i", 0.4615, 0.6699, 0.7085], ["Ni", "1a", 0, 0, 0], ["C", "2i", 0.1243, 0.4049, 0.3884], ["C", "2i", 0.1608, 0.2938, 0.4696], ["C", "2i", 0.2104, 0.6121, 0.4242], ["C", "2i", 0.2845, 0.3865, 0.5855], ["C", "2i", 0.331, 0.7079, 0.539], ["C", "2i", 0.368, 0.5952, 0.6195], ["C", "2i", 0.4242, 0.7266, 0.112], ["C", "2i", 0.5008, 0.3939, 0.809], ["O", "2i", 0.0695, 0.6377, 0.2373], ["O", "2i", 0.139, 0.2437, 0.9358], ["O", "2i", 0.1403, 0.8545, 0.8977], ["O", "2i", 0.2323, 0.9103, 0.3728], ["O", "2i", 0.2391, 0.0922, 0.1486], ["O", "2i", 0.2894, 0.6283, 0.0194], ["O", "2i", 0.5031, 0.0868, 0.8556], ["S", "2i", 0.3231, 0.2269, 0.6759]], "relaxed_in": "r²SCAN+rVV10", "starting_structure": "a measured one from the Crystallography Open Database"}, "values": {"mean_charges_e": {"N": 0.28, "H": 0.37, "Ni": 1.38, "C": 0.21, "O": -1.05, "S": 0.19}, "charges_of_unlike_sites_e": {"H1": 0.15, "H2": 0.62, "H3": 0.09, "H4": 0.64, "H5": 0.65, "H6": 0.63, "H7": 0.6, "H8": 0.65, "H9": 0.13, "H10": 0.09, "H11": 0.11, "H12": 0.09, "C1": -0.01, "C2": 0.0, "C3": 0.27, "C4": -0.21, "C5": 0.01, "C6": 0.01, "C7": 1.78, "C8": -0.14, "O1": -0.53, "O2": -1.24, "O3": -1.24, "O4": -0.53, "O5": -1.22, "O6": -1.27, "O7": -1.28}, "mean_basin_volumes_Å3": {"N": 6.9, "H": 3.8, "Ni": 8.9, "C": 9.4, "O": 16.5, "S": 24.5}}, "ground_state": {"method": "r²SCAN+rVV10", "program": "our DFT code", "energy_above_hull_meV_per_atom": 260, "magnetic_order": "ferromagnetic", "kind_of_order_is_decided_in_this_method": false}, "notes_on_the_results": {"notes": ["The remaining notes are on the crystal's structure and ground state.", "Its volume ends 5% smaller than in the measured structure from which it began. The calculation leaves out thermal and zero-point expansion.", "The magnetic order is undecided, since the lowest states are too close to rank with confidence. The spins lie 7.2 Å or more apart and hardly couple, so they would be paramagnetic at all but the lowest temperatures."]}, "run_times": {"this_property": ["Our DFT code, r²SCAN+rVV10 single point with Bader charges (59 atoms, 90 k-points, spin-polarised): 4.9 min on 16 vCPUs (Intel Xeon)."]}}